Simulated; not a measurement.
{"formula": "Ca4Bi2O", "space_group": "I4/mmm", "property": "point defect", "of": {"defect": "F on O's site"}, "method": {"name": "r²SCAN+rVV10 supercell at one k-point, searched from several starting structures in PBEsol, relaxed in VASP, given its energies by single points in our DFT code, corrected for its size, and set against HSE06's band edges", "program": "VASP 6.6.1 for the supercells' structures, with our DFT code for their energies, our DFT code for the band edges and the permittivity, and pydefect 0.10.1 for the correction", "known_error": "Twenty donors' levels were 0.15 eV from measured ones on average, but the seven deeper than 0.1 eV were 0.4 off and the worst 1.4; formation energies were 0.5 eV off for Schottky and Frenkel pairs, nearly all in halides, and a like calculation of neutral oxygen vacancies was 0.8 eV off. All those tests but the oxygen vacancies' had VASP's energies for the supercells, and not our DFT code's. The cells weren't relaxed again in our DFT code, which would usually change the energies only slightly."}, "notes": ["Charges from +1 to −1 were calculated, in a supercell of 49 atoms whose images lie 10.5 Å apart. There, at one mean-value k-point, away from Γ, VASP relaxed eight defect structures with PBEsol, and then, with r²SCAN+rVV10, the best at each charge that the defect held. A relaxation stops, often at its first step in the second functional, once it is predicted to gain under 4 meV more in the first or 8 meV in the second, and that gain is counted. One that runs out of steps may have up to 50 meV left. The size correction (after Kumagai and Oba) uses a static permittivity of 18 to 44 by axis.", "Only the nearest neighbours are listed, so longer bonds may be left out.", "The remaining notes are on the crystal's structure and ground state.", "Without spin–orbit coupling, the gap in r²SCAN+rVV10 of a compound of Pb, Bi or Po can be far wider than the real one, as it is in PbTe and Bi₂Te₃.", "With spin–orbit coupling a gap in r²SCAN+rVV10 is usually too narrow, so it needn't be nearer the real one than the gap without."], "caution": "Some of these results are doubtful; see the notes after them.", "structure": {"cell": {"a": 4.715, "c": 16.432}, "sites": [["Ca", "4c", 0, 0.5, 0], ["Ca", "4e", 0, 0, 0.1632], ["Bi", "4e", 0, 0, 0.3594], ["O", "2a", 0, 0, 0]], "relaxed_in": "r²SCAN+rVV10", "starting_structure": "a calculated one from the Materials Project"}, "values": {"host_band_gap_eV": 1.43, "stable_charges": [1, 0], "further_charges_may_be_stable": true, "transition_levels": [{"charges": "+1/0", "above_valence_band_eV": 1.42, "below_conduction_band_eV": 0.01, "kind": "shallow donor"}], "formation_energy_with_fermi_level_at_valence_band_top_eV": {"+1": -0.89, "0": 0.53}, "formation_energy_with_fermi_level_in_mid_gap_eV": -0.17, "growth_for_these_energies": {"favours_the_defect": "most", "chemical_potentials_from_elements_at_0_K_eV": {"F": -6.41, "O": -6.67}, "in_equilibrium_with": ["solid Ca₅Bi₃ from the Materials Project", "solid Ca₂Bi from the Materials Project", "solid CaF₂ from the Materials Project"]}}, "ground_state": {"method": "r²SCAN+rVV10", "program": "our DFT code", "energy_above_hull_meV_per_atom": 0, "magnetic_order": "none"}, "notes_on_the_results": {"notes": ["Aligned by the mean electrostatic potential, HSE06's valence-band top lies 0.15 eV below r²SCAN+rVV10's, and its conduction-band bottom 0.16 eV above r²SCAN+rVV10's, whose gap is 1.11 eV with the supercell's settings. These values leave out spin–orbit coupling, which narrows the ground state's gap by 0.52 eV. Unless it is said below, a deep level stays put while those edges move, so its depth changes by that edge's shift.", "The formation energies and levels are from single points in our DFT code with r²SCAN+rVV10, at the same k-point, on the structures that VASP relaxed: the perfect cell's and the defect's at a charge of +1. The elements' energies are our DFT code's too, as the chemical potentials are. The structures, the spins, the orbitals that decide which states count and the band masses are VASP's. So are r²SCAN's own gap and band edges above.", "The level (+1/0) is shallow: no deeper state of its electron was found by a search that began in PBEsol, and a hydrogen-like model with a calculated band mass of 0.26 free-electron masses binds it by under 0.01 eV.", "At a charge of +1, it has 6 Ca at 2.43 to 2.89 Å, where O had 6 Ca at 2.36 to 2.68 Å.", "At a charge of −1 the extra electrons spread widely from each of the search's usual starting structures that settled in PBEsol, whose conduction band lies too low. So four distorted starting structures were relaxed again at a k-point where that band lies 0.38 eV higher. None gave a settled structure with those electrons localised in the gap. A DX centre isn't ruled out.", "F₂ and O₂ are taken as no richer than at 1000 K and 1 bar, and all else is at 0 K. With the Fermi level less than 0.89 eV above the valence-band top its energy is below zero, so it would form until it had pushed the Fermi level back."]}, "run_times": {"this_property": ["Our DFT code, r²SCAN single point, 2 runs (7 atoms): 5 s (75 k-points) and 6 s (243 k-points) on 4 vCPUs (AMD EPYC).", "Our DFT code, r²SCAN single point with band energies, 4 runs (7 atoms): from 5 s (75 k-points, bands at 12 k-points) to 8 s (75 k-points, bands at 39 k-points) on 4 vCPUs (AMD EPYC), summing to 25 s.", "Our DFT code, HSE06 single point with band energies (7 atoms, 147 k-points, bands at 3 k-points): 61 s on 16 vCPUs (AMD EPYC).", "Our DFT code, r²SCAN DFPT Γ-point phonons, permittivity and Born charges with their ground state (7 atoms, 147 k-points, 1,176-point k-mesh for the density and further k-points of its own for the field's response): 82 s on 16 vCPUs (AMD EPYC).", "Our DFT code, r²SCAN DFPT Γ-point phonons with their ground state (7 atoms, 512 k-points): 41 s on 16 vCPUs (AMD EPYC).", "pydefect, finite-size charge corrections, 7 runs: 2 to 3 s each on 4 vCPUs, summing to 18 s.", "Our DFT code, r²SCAN+rVV10 single point, 2 runs (49 atoms, 1 k-point): 49 s (charged cell) and 97 s on 4 vCPUs (Intel Xeon).", "Our DFT code, r²SCAN+rVV10 single point with band energies (7 atoms, 147 k-points, bands at 4 k-points): 33 s on 4 vCPUs (Intel Xeon).", "Its runs, timed or not, include those on the perfect crystal, and any on an element, but not those behind its hull of competing phases."]}}